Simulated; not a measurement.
{"step": "H in the O vacancy + H on a nearby anion → the vacancy + H₂, in a cell of charge +2", "site": "a vacancy of O", "place": "6.4 Å into the amorphous In₃GaZn₂O₈ from interface 1, amorphous In₃GaZn₂O₈ under amorphous HfO₂", "stack": "amorphous HfO₂ on amorphous In₃GaZn₂O₈", "series": ["the reactions of one O vacancy (at O65, a vacancy of O) in a stack of amorphous HfO₂ on amorphous In₃GaZn₂O₈, by the reagent", "the step H in the O vacancy + H on a nearby anion → the vacancy + H₂, in a cell of charge +2, at the O vacancy of amorphous In₃GaZn₂O₈ in a stack of amorphous HfO₂ on amorphous In₃GaZn₂O₈, by its depth at interface 1, amorphous In₃GaZn₂O₈ under amorphous HfO₂", "H in the O vacancy + H on a nearby anion → the vacancy + H₂, in a cell of charge +2, at the vacancy that O65 leaves in a stack of amorphous HfO₂ on amorphous InGa₃Zn₂O₈, and in stacks made from the same glass, by the channel's share of In among In and Ga"], "model": "The clean cell has 260 atoms and is 11.0 × 11.0 Å in the plane. It repeats 14 Å of amorphous In₃GaZn₂O₈ and 12 Å of amorphous HfO₂, with no vacuum. The periodic stack has 14 Å of amorphous In₃GaZn₂O₈ and 12 Å of amorphous HfO₂, with two abrupt interfaces and no hydrogen. Both glasses were melted and quenched together, with walls to keep their cations from mixing, on the learned potential NEP89, and then annealed on the learned potential PET-MAD, while a restraint kept the layers from polarising along the normal. This one was chosen from 8 that r²SCAN relaxed, by their energies, gaps, built-in fields and odd coordinations. It was quenched as InGaZnO₄, and In then replaced half of the Ga, evenly in depth and on the sites with more neighbours. r²SCAN aged it by keeping whichever of 812 local disturbances lowered it, and relaxed its atoms and its period at a fixed area. The glass rearranged on that replacement, with atoms moving by up to 2.3 Å, so a site may have other neighbours than in the InGaZnO₄ stack. The disorder of so small a cell leaves a built-in field of about 0.4 V/nm in the amorphous In₃GaZn₂O₈, in r²SCAN. It is one model of many possible local structures.", "method": "Plane-wave PAW DFT in our DFT code, with waves that fade out about a cutoff of 510 eV and end at 561, the one k-point (¼, ¼, ¼) and 0.01 eV of Gaussian smearing. A model of springs sketched routes for this step, with its possible partners and the sides from which they meet. A learned potential followed those, and proposed 4 routes. The meta-GGA r²SCAN took a single point at each one's top, and relaxed the ends of each, with all atoms free in a fixed lattice. It ran a climbing-image nudged elastic band of five inner images on 3 of them, and the one with about the lowest top is given, with a preference for the named bonds and for low ends. The screened hybrid HSE06 then relaxed that route's ends and band again. The values in the double range-separated hybrid HISS are single points on HSE06's structures. A charge's periodic images are removed by this study's own solution of Komsa and Pasquarello's model for layered dielectrics. A band edge is the bulk's in the same functional, lined up by the potential in its layer. Every functional's start, top and end were solved with a search for lower electronic states. This is one step at one site of one model, and another mechanism can be lower. The energies have no vibrations, tunnelling or temperature.", "known_errors": "Against 10 measured activation energies of H₂'s reaction with dangling bonds and of the H's loss, with zero-point terms, HSE06 was 0.35 eV off on average (16% of their size). That missed our marks, but beat predicting no change between like cases. The others' mean misses were: HISS 0.36 eV (17%), r²SCAN 0.39 eV (18%). At the Si and Ge of a channel, its barriers counted from H₂ in the gas were on average 0.33 eV too low (21%), and its energies to free an H atom 0.48 eV too high (18%). Some of the measured barriers count from H₂ dissolved in the oxide, which could move that first error by 0.1 eV (6%) either way. Those are all in Si, SiGe, SiC or SiO₂, and no other material's, passivant's or step's energy was checked. In 162 cases drawn at random, a wider search from another seed found a top over 0.1 eV lower in r²SCAN for 11, by up to 1.05 eV (65% of its barrier). In 124 cases, VASP's r²SCAN barrier on the same structures differed by 0.01 eV on average (0.9%).", "notes": ["In r²SCAN the program warned that an end may lie above its minimum, which would make the barrier from it too low.", "In r²SCAN another route's start, with the reactants placed otherwise, lies 0.14 eV under this one's, so the barrier from there is that much higher.", "The two paths differ in whether In29–O209 changes, so some of the functionals' spread may come from that."], "conventions": "The reaction energy is the end's less the start's. Each is this route's own local minimum, with the reactants or the products side by side, and their lowest form can lie well under it. Atoms keep their numbers in the clean stack, but for added ones and the site's own H, which follow those, and z runs across the layers. Each near atom is given in one periodic image, so a bond may cross the cell's edge. An IAO charge is an atom's charge in our DFT code's intrinsic atomic orbitals. This thin cell's gap is wider than the bulk's, so it can hold a carrier on atoms that it would leave in a thick layer.", "bonds_in_HSE06": {"broken": ["Ga17–H261", "Ga19–O121", "In29–O121", "In34–O209", "Zn48–O101", "O132–H262"], "formed": ["Ga17–O121", "In29–O209", "Zn48–O132", "H261–H262"]}, "barrier_eV": {"HSE06": 1.31, "HISS": 1.21, "r²SCAN": 1.33}, "reverse_barrier_eV": {"HSE06": 0.78, "HISS": 0.9, "r²SCAN": 0.74}, "reaction_energy_eV": {"HSE06": 0.53, "HISS": 0.31, "r²SCAN": 0.59}, "agreement_of_the_functionals": {"spread_of_the_barrier": "0.12 eV, or 9% of HSE06's barrier", "all_give_the_reaction_energy_one_sign": true}, "paths": {"HSE06": {"distance_along_it_angstrom": [0.0, 1.28, 1.47, 2.38, 3.87, 6.26, 7.34], "uncorrected_energy_eV": [0.0, 0.21, 0.2, 0.3, 1.37, 0.72, 0.61], "lengths_angstrom": {"In9–H261": [2.22, 2.22, 2.2, 2.53, 2.54, 2.43, 2.76], "Ga17–O121": [2.9, 2.05, 2.04, 2.01, 1.84, 1.85, 1.83], "Ga17–H261": [1.6, 1.71, 1.71, 1.74, 2.75, 2.6, 2.41], "Ga19–O121": [2.0, 2.81, 2.81, 2.94, 3.18, 3.21, 3.3], "In25–H261": [2.92, 2.49, 2.44, 2.56, 2.88, 2.42, 2.42], "In29–O121": [2.29, 2.3, 2.3, 2.45, 2.89, 2.89, 3.11], "In29–O209": [2.54, 2.53, 2.53, 2.28, 2.22, 2.21, 2.2], "In34–O209": [2.3, 2.33, 2.33, 2.66, 2.79, 2.84, 2.91], "Zn48–O101": [2.12, 1.98, 1.98, 2.02, 2.24, 3.41, 3.43], "Zn48–O132": [3.16, 3.21, 3.23, 3.14, 3.06, 2.02, 2.0], "Zn48–H261": [3.06, 2.58, 2.64, 2.06, 1.93, 2.78, 3.51], "O132–H262": [0.96, 0.96, 0.96, 0.96, 1.41, 2.64, 3.07], "H261–H262": [2.56, 2.58, 2.6, 2.36, 0.87, 0.75, 0.76]}}, "r²SCAN": {"distance_along_it_angstrom": [0.0, 0.95, 1.82, 2.93, 4.15, 5.34, 6.39], "uncorrected_energy_eV": [0.0, 0.19, 0.46, 1.41, 1.18, 0.74, 0.68], "lengths_angstrom": {"In9–H261": [2.25, 2.21, 2.56, 2.53, 2.53, 2.45, 2.7], "Ga17–O121": [2.94, 2.32, 2.02, 1.87, 1.88, 1.87, 1.85], "Ga17–H261": [1.6, 1.63, 1.75, 2.59, 2.28, 2.49, 2.41], "Ga19–O121": [2.01, 2.58, 2.93, 3.11, 3.11, 3.17, 3.25], "In25–H261": [2.87, 2.69, 2.58, 2.82, 2.45, 2.42, 2.42], "In29–O121": [2.31, 2.26, 2.41, 2.69, 2.61, 2.75, 2.96], "In34–O209": [2.34, 2.33, 2.58, 2.66, 2.62, 2.73, 2.81], "Zn48–O101": [2.12, 2.11, 2.09, 2.25, 2.83, 3.38, 3.4], "Zn48–O132": [3.14, 3.13, 3.07, 2.98, 2.51, 2.03, 2.0], "Zn48–H261": [3.06, 3.02, 2.22, 1.99, 2.51, 2.9, 3.44], "O132–H262": [0.97, 0.97, 0.96, 1.39, 2.0, 2.6, 2.98], "H261–H262": [2.58, 2.56, 2.1, 0.89, 0.75, 0.75, 0.75]}}}, "hydrogen's_vibrations_in_r²SCAN": {"moving_atoms_with_all_others_held": ["H261", "H262"], "harmonic_modes_per_cm": {"start": [628, 733, 791, 799, 1763, 3608], "top": ["432i", 579, 842, 1194, 1526, 2183], "end": [328, 569, 715, 764, 837, 4113]}, "zero_point_energy_to_add_eV": {"barrier": {"H": -0.124, "D": -0.088}, "reverse_barrier": {"H": -0.062, "D": -0.044}, "reaction_energy": {"H": -0.062, "D": -0.044}}}, "rates": {"about": "Estimates as (kT/h) exp(−barrier/kT), with any zero-point term above, and with no entropy or tunnelling. They are for atoms that already lie as at that end, so the supply of a reactant isn't in them. A barrier under 0.15 eV has none, nor has a path with no top between its ends, or an end that is held or that lies over a dip. The isotope ratio is from the harmonic partition functions of the modes above. An error of 0.1 eV is a factor of 18 at 125 °C, and of 6 at 400 °C.", "forward at 125 °C": {"log10_per_second": {"HSE06": -2.1, "HISS": -0.8, "r²SCAN": -2.3}, "spread_in_decades": 1.5, "rate_over_that_with_D_for_every_moving_H": 3.3}, "forward at 400 °C": {"log10_per_second": {"HSE06": 4.3, "HISS": 5.0, "r²SCAN": 4.1}, "spread_in_decades": 0.9, "rate_over_that_with_D_for_every_moving_H": 2.2}, "reverse at 125 °C": {"log10_per_second": {"HSE06": 3.8, "HISS": 2.3, "r²SCAN": 4.3}, "spread_in_decades": 2.0, "rate_over_that_with_D_for_every_moving_H": 2.4}, "reverse at 400 °C": {"log10_per_second": {"HSE06": 7.8, "HISS": 6.9, "r²SCAN": 8.1}, "spread_in_decades": 1.2, "rate_over_that_with_D_for_every_moving_H": 2.0}}, "electrons_in_HSE06": {"gap of amorphous In₃GaZn₂O₈, eV": 2.26, "start": {"iao_charges": {"H261": -0.19, "H262": 0.36, "Ga17": 0.87, "In9": 1.18, "In25": 1.22, "Zn48": 1.52, "O132": -0.83}}, "top": {"iao_charges": {"H261": -0.21, "H262": 0.15, "Ga17": 1.02, "In9": 1.19, "In25": 1.21, "Zn48": 1.53, "O132": -0.96}, "localised orbitals over the valence edge of amorphous In₃GaZn₂O₈": [{"eV": -0.18, "spin": "both", "filling": 1.0, "largest_shares": {"O132": 0.34, "H261": 0.17, "O66": 0.07, "H262": 0.06}}]}, "end": {"iao_charges": {"H261": 0.08, "H262": -0.01, "Ga17": 1.01, "In9": 1.17, "In25": 1.22, "Zn48": 1.52, "O132": -1.08}}}, "ends_in_HSE06": {"start": [{"atom": "H261", "bonds_angstrom": {"Ga17": 1.604}}, {"atom": "H262", "bonds_angstrom": {"O132": 0.962}}, {"atom": "Ga17", "bonds_angstrom": {"H261": 1.604, "O245": 1.841, "O236": 1.845, "O122": 1.853}, "bond_angles_degrees": [98.6, 102.2, 107.9, 111.4, 116.3, 117.9]}, {"atom": "In9", "bonds_angstrom": {"O260": 2.089, "O132": 2.134, "O83": 2.221, "O250": 2.233, "O218": 2.333, "O121": 2.36}}, {"atom": "In25", "bonds_angstrom": {"O245": 2.032, "O240": 2.059, "O66": 2.083, "O116": 2.264, "O69": 2.389}}, {"atom": "Zn48", "bonds_angstrom": {"O66": 1.916, "O80": 2.01, "O90": 2.098, "O101": 2.115}, "bond_angles_degrees": [79.6, 83.1, 107.0, 110.0, 138.6, 141.1]}, {"atom": "O132", "bonds_angstrom": {"H262": 0.962, "Zn58": 2.004, "In9": 2.134, "In28": 2.371}, "bond_angles_degrees": [92.8, 95.5, 95.6, 109.1, 118.8, 135.4]}], "end": [{"atom": "H261", "bonds_angstrom": {"H262": 0.755}}, {"atom": "H262", "bonds_angstrom": {"H261": 0.755}}, {"atom": "Ga17", "bonds_angstrom": {"O121": 1.834, "O236": 1.853, "O245": 1.855, "O122": 1.857}, "bond_angles_degrees": [95.7, 95.9, 101.6, 102.2, 128.7, 137.8]}, {"atom": "In9", "bonds_angstrom": {"O132": 2.101, "O121": 2.138, "O260": 2.155, "O83": 2.193, "O250": 2.194, "O218": 2.307}}, {"atom": "In25", "bonds_angstrom": {"O245": 2.039, "O240": 2.062, "O66": 2.092, "O69": 2.31, "O116": 2.416}}, {"atom": "Zn48", "bonds_angstrom": {"O66": 1.929, "O90": 1.982, "O80": 1.995, "O132": 2.001}, "bond_angles_degrees": [83.4, 86.6, 87.4, 124.2, 126.1, 133.5]}, {"atom": "O132", "bonds_angstrom": {"Zn58": 1.922, "Zn48": 2.001, "In9": 2.101, "In28": 2.337}, "bond_angles_degrees": [82.4, 97.7, 107.7, 114.2, 114.4, 134.8]}]}, "near_atoms_in_HSE06_angstrom": {"start": {"H262": [-0.41, 0.21, 0.68], "H261": [0.66, -0.64, -1.49], "O132": [0.04, -0.44, 1.23], "Zn48": [0.09, 2.19, -0.5], "In9": [0.44, -2.2, 0.09], "O80": [1.79, 1.64, 0.41], "O121": [2.68, -1.47, 0.1], "O83": [-1.64, -2.01, -0.68], "O90": [-0.54, 2.21, 1.5], "O66": [-1.3, 1.5, -1.63], "Zn58": [-1.47, -0.48, 2.55], "In28": [1.35, 1.14, 2.42], "In30": [-2.82, -0.2, -0.95], "O79": [-2.71, 0.34, 1.03], "Zn59": [3.17, 0.44, -0.08], "Ga17": [1.88, -0.5, -2.51], "O250": [1.33, -2.67, 2.08], "In25": [-0.84, 0.81, -3.54], "O245": [1.12, 0.43, -3.91], "O101": [1.42, 3.26, -1.76], "O116": [-2.49, -0.65, -3.03], "O236": [3.23, 0.69, -2.09], "O218": [-0.89, -3.77, 1.18], "O260": [0.61, -3.78, -1.26], "O63": [0.29, 0.14, 3.94], "Zn56": [-1.93, -2.56, -2.58], "Ga19": [2.94, -1.69, 2.08], "In3": [2.29, 3.68, 0.29], "O118": [-0.42, -2.64, -3.76], "O122": [2.42, -2.16, -3.16], "Ga16": [1.07, -3.45, -3.02], "O209": [5.05, 0.32, 0.2], "O249": [0.49, 4.83, 0.76], "O235": [-1.21, 4.6, -1.93], "In29": [4.82, -2.14, -0.4], "O69": [-0.45, 2.93, -4.56], "O240": [-1.71, 0.53, -5.38], "Zn54": [1.88, -0.01, -5.61], "In34": [-5.2, 2.49, 0.25]}, "top, those over 0.1 Å from the start": {"H262": [0.0, 0.0, 0.0], "H261": [0.04, 0.11, -0.86], "O132": [0.08, -0.49, 1.32], "Zn48": [0.02, 2.0, -0.46], "O121": [2.15, -1.3, -0.7], "O66": [-1.44, 1.61, -1.7], "Zn58": [-1.52, -0.45, 2.34], "In28": [1.26, 1.04, 2.36], "O79": [-2.83, 0.37, 0.99], "Zn59": [3.09, 0.43, -0.16], "Ga17": [2.13, -0.72, -2.45], "O250": [1.44, -2.69, 1.97], "O245": [1.05, 0.14, -3.68], "O236": [3.27, 0.73, -2.19], "O63": [0.39, 0.21, 4.06], "Ga19": [2.98, -1.76, 2.34], "O122": [2.43, -2.3, -3.37], "O209": [4.88, -0.02, 0.17], "O235": [-1.29, 4.68, -2.02], "In29": [4.91, -2.13, -0.51], "Zn54": [1.78, -0.12, -5.45], "In34": [-5.21, 2.62, 0.22]}, "end, those over 0.1 Å from the start": {"H262": [-0.14, -0.74, -1.86], "H261": [-0.19, -1.21, -2.45], "O132": [-0.03, -0.35, 1.18], "Zn48": [-0.24, 1.27, 0.03], "In9": [0.31, -2.13, 0.11], "O80": [1.68, 1.64, 0.41], "O121": [1.99, -1.12, -0.76], "O83": [-1.74, -2.05, -0.68], "O90": [-0.66, 2.16, 1.75], "O66": [-1.33, 1.41, -1.56], "Zn58": [-1.54, -0.42, 2.37], "O79": [-2.87, 0.4, 1.01], "Zn59": [3.07, 0.51, -0.19], "Ga17": [2.14, -0.61, -2.51], "O250": [1.4, -2.62, 1.94], "O245": [1.13, 0.3, -3.77], "O101": [1.57, 3.38, -1.98], "O236": [3.34, 0.77, -2.21], "O63": [0.33, 0.17, 4.04], "Zn56": [-2.03, -2.6, -2.6], "Ga19": [2.97, -1.74, 2.33], "In3": [2.04, 3.65, 0.06], "O122": [2.43, -2.24, -3.37], "O209": [4.82, -0.06, 0.18], "O249": [0.38, 4.84, 0.75], "O235": [-1.25, 4.65, -2.02], "In29": [4.92, -2.14, -0.52], "Zn54": [1.84, -0.05, -5.52], "In34": [-5.21, 2.69, 0.21]}}, "other_routes_in_r²SCAN": ["Its top lies 0.12 eV over the given one's.", "Its top lies 0.23 eV over the given one's."], "run_times": ["r²SCAN relaxation in our DFT code (260 atoms): 135 s on 16 vCPUs (AMD EPYC).", "r²SCAN single point with a search for lower states in our DFT code, 4 runs (260 to 261 atoms): 183 to 209 s each on 32 vCPUs (AMD EPYC).", "sketches of the reaction's routes from a model of springs: 5 s on 2 vCPUs (AMD EPYC).", "searches for saddles and their ends with a learned potential, and not DFT (261 atoms): 63 s on one shared H100.", "r²SCAN single point in our DFT code, 4 runs (261 atoms): 70 to 118 s each on 16 vCPUs (AMD EPYC, Intel Xeon).", "r²SCAN relaxation of a reaction's end in our DFT code, 8 runs (261 atoms): 153 to 292 s each on 16 vCPUs (AMD EPYC, Intel Xeon).", "r²SCAN elastic band in our DFT code, 3 runs (261 atoms): 873 to 1,643 s each on 32 vCPUs (Intel Xeon).", "HSE06 relaxation in our DFT code (260 atoms): 35 s on one H200.", "HSE06 single point with a search for lower states in our DFT code (260 atoms): 1,199 s on 32 vCPUs (AMD EPYC).", "HSE06 relaxation of a reaction's end in our DFT code, 2 runs (261 atoms): 25 to 29 s each on one H200.", "HSE06 elastic band in our DFT code (261 atoms): 193 s on one H200.", "HSE06 single point with a search for lower states in our DFT code, 3 runs (261 atoms): 60 to 63 s each on one H200.", "HISS single point with a search for lower states in our DFT code, 3 runs (261 atoms): 84 to 94 s each on one H200.", "HISS single point with a search for lower states in our DFT code (260 atoms): 1,479 s on 32 vCPUs (AMD EPYC).", "r²SCAN displacements of hydrogen in our DFT code, 3 runs (261 atoms): 490 to 838 s each on 16 vCPUs (AMD EPYC, Intel Xeon)."]}